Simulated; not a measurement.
{"formula": "Ca2AlGeAs", "space_group": "P2_1/m", "property": "effective masses", "method": {"name": "r²SCAN without spin–orbit coupling or phonons, as the bare bands' conductivity masses, averaged over each edge's carriers at 300 K", "program": "The DFT code and BoltzTraP2 26.3.1"}, "notes": ["A carrier's mass is the harmonic mean over directions.", "The distance to the next band is the least at one k-point, among the states within 0.1 eV of the edge."], "caution": "Some of these results are doubtful; see the notes after them.", "structure": {"cell": {"a": 6.608, "b": 4.267, "c": 8.733, "beta": 93.57}, "sites": [["Ca", "2e", 0.1469, 0.25, 0.352], ["Ca", "2e", 0.2471, 0.25, 0.9099], ["Al", "2e", 0.5165, 0.25, 0.6288], ["Ge", "2e", 0.7021, 0.25, 0.3779], ["As", "2e", 0.761, 0.25, 0.8629]], "relaxed_in": "r²SCAN", "starting_structure": "a calculated one from the Alexandria database"}, "values": {"electron_mass_mₑ": 0.31, "electron_masses_by_direction_mₑ": {"along b": 0.15, "at 10° from the normal to the ab plane": 0.47, "at 10° from a": 1.3}, "electron_density_of_states_mass_mₑ": 0.45, "effective_density_of_conduction_states_at_300_K_per_cm3": 7.5e+18, "conduction_bottom_at": "Γ", "distance_to_the_next_conduction_band_eV": 0.95, "hole_mass_mₑ": 0.27, "hole_masses_by_direction_mₑ": {"along b": 0.11, "normal to the ab plane": 0.78, "along a": 2.4}, "hole_density_of_states_mass_mₑ": 0.55, "effective_density_of_valence_states_at_300_K_per_cm3": 1e+19, "valence_top_at": "Γ", "distance_to_the_next_valence_band_eV": 0.16}, "ground_state": {"method": "r²SCAN", "program": "dft", "energy_above_hull_meV_per_atom": 32, "magnetic_order": "none"}, "notes_on_the_results": {"notes": ["The gap of these bands, 0.17 eV, is well under HSE06's with spin–orbit coupling, 0.30, so a light band's mass is probably too light.", "The remaining notes are on the crystal's structure and ground state.", "In r²SCAN, a gap as narrow as this crystal's is often half the real one, or less."], "on_the_method": {"known_error": "These bands' gap is far from HSE06's, which our tests don't cover, and a light band's mass can then be off by a factor of two or more."}}, "run_times": {"this_property": ["r²SCAN single point with band energies, 6 runs (10 atoms, 96 k-points): from 6 s (bands at 255 k-points) to 13 s (bands at 320 k-points) on 16 vCPUs (AMD EPYC), summing to 62 s.", "BoltzTraP2, band interpolation and Boltzmann transport (10 atoms, 4 bands, 657 irreducible k-points): 19 s on 4 vCPUs (AMD EPYC).", "Together these used 18 vCPU-minutes."]}}